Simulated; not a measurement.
{"material": "TaGe₂ on GaP(110)", "family": "semiconductors under one contact", "design": {"semiconductor": "GaP", "face": "(110)", "contact": "TaGe2"}, "name": "TaGe₂ on GaP(110)", "semiconductor": "GaP", "semiconductor_face": "(110)", "contact": "TaGe2", "contact_structure": "CrSi₂ type", "contact_space_group": "P6_222", "spin": "none, so any magnetic order is left out", "terminating_element": null, "segregated_element": null, "method": "Periodic cells of alternating semiconductor and contact, each with two interfaces and its own orientation of the contact, which takes the strain. The learned potential PET-MAD chose each cell's endings and arrangement. Our DFT code then relaxed all but the semiconductor's middle in r²SCAN (PAW, 480 eV). A barrier joins r²SCAN's Fermi level to the bulk's HSE06 band edges through the electrostatic potential in that middle, with spin–orbit coupling in the valence edge. It and the interface energy are means of the cell's two interfaces. The interface energy is against the bulk semiconductor and the strained contact, whose strain energy is the learned potential's, at the chemical potentials given, which are in the middle of any range that is left free, and against the pure element for any added atoms. That with no reservoir has each cell at the potentials that favour it least, of those that the two crystals allow. A relaxation has settled once its forces are under 0.12 eV/Å and the next step promises under 0.03 eV, or once they are under 0.35 eV/Å and two steps have gained under 0.03 eV.", "check_against_measurements": {"summary": "The calculated electron barriers were compared with 84 published values, for cleanly laid metals and a few silicides on 16 semiconductors, and their difference between two semiconductors under one contact was 0.42 eV off (root mean square), or 0.38 eV without two partly finished cases. Diamond, SiC, GaN and ZnO were then set aside, as their barriers had been 0.6 to 1.2 eV off in separate checks of changing the contact, and on the other eleven it was 0.30 eV off, against 0.58 eV for predicting none, with barriers that were 0.16 eV too low on average, and nearly 0.4 eV on ZnS, ZnTe and CdTe. The difference between two contacts on one III–V crystal was worse than predicting none, and so was that between two nitrides or other such compounds on Si or Ge. On Ge, counting a later comparison, six of the seven contacts that were calculated under 0.35 eV measure 0.49 to 0.60. The ordered alloys, InAs, GaSb, AlSb, AlP, BP, BAs, BeTe, CdSe, the polar faces of CdS, compound contacts on any of these but Si and Ge, hole barriers, interface energies and the effect of changing the face are unchecked.", "properties": {"electron barrier": {"bar": "missed, with an error in a change of 0.42 eV, against a bar of 0.40 and 1.50 for predicting no change, once two partly finished cases are counted", "least_change_taken_as_resolved": "0.45 eV"}}, "failed": {"a barrier's change between two contacts on one III–V crystal": "an error in a change of 0.22 eV, against a bar of 0.40 and 0.17 for predicting no change", "a barrier's change between two nitrides or other such compounds on Si or Ge": "an error in a change of 0.36 eV, against a bar of 0.40 and 0.26 for predicting no change"}}, "notes": ["with one cell, the barrier is that of the arrangement found, and another search could give a different one", "every interface is clean and at 0 K; the search lets the outer 3 to 4 Å of each crystal mix, which for a reactive metal can take up most or all of the contact, as that may be only 11 Å thick", "the search is short and can miss the lowest arrangement, and the barriers have no image lowering or band bending", "the k-mesh is shifted to leave out the zone's centre, so states at a band's very edge aren't sampled; a negative barrier means that the Fermi level lies in the band, and its size is rough", "VASP supplied the band edges' small steps from the k-mesh to the true extrema, and the spin–orbit shift"], "electron_barrier_eV": 0.98, "hole_barrier_eV": 1.25, "hse06_band_gap_eV": 2.23, "interface_energy_J_per_m2": 1.22, "interface_energy_with_no_reservoir_J_per_m2": 1.3, "values_are": "means over the cells", "cells_without_a_result": 0, "barrier_standard_error_eV": 0.14, "barrier_standard_error_is": "from the 0.14 eV by which such a contact's cells usually scatter", "chemical_potentials_against_the_elements_eV": {"Ga": -0.53, "P": -0.53, "Ta": -0.3, "Ge": -0.15}, "cells": [{"contact_face": "(10-10)", "contact_strains_percent": [-1.0, -5.0], "area_angstrom2": 63.0, "formula": "Ga39Ge40P39Ta22", "electron_barrier_eV": 0.98, "hole_barrier_eV": 1.25, "interface_energy_J_per_m2": 1.22, "k_mesh": [4, 4, 1], "largest_force_eV_per_angstrom": 0.107, "relaxation_settled": true, "thickest_mixed_layer_angstrom": 0.0, "contact_atoms": 62, "contact_atoms_over_3.6_angstrom_from_the_semiconductors": 42, "structure_from_the_learned_potential": {"lattice_angstrom": [[3.854, 5.45, 0.0], [-7.707, 5.45, 0.0], [-0.216, 3.07, 40.337]], "species": ["Ta", "Ta", "Ge", "Ge", "Ge", "Ge", "Ge", "Ge", "Ta", "Ta", "Ta", "Ta", "Ge", "Ge", "P", "Ga", "P", "Ga", "Ga", "P", "Ga", "Ga", "P", "P", "P", "Ga", "Ga", "Ga", "P", "Ga", "P", "P", "Ga", "P", "Ga", "P", "Ga", "P", "Ga", "P", "Ga", "P", "Ga", "P", "Ga", "P", "Ga", "P", "Ga", "P", "Ga", "P", "Ga", "P", "Ga", "P", "Ga", "P", "Ga", "P", "Ga", "P", "Ga", "P", "Ga", "P", "Ga", "P", "Ga", "P", "Ga", "P", "Ga", "P", "P", "P", "P", "Ga", "Ga", "Ga", "Ga", "Ga", "P", "Ga", "P", "P", "P", "P", "Ga", "P", "Ga", "Ga", "Ge", "Ge", "Ta", "Ta", "Ta", "Ta", "Ge", "Ge", "Ge", "Ge", "Ge", "Ge", "Ta", "Ta", "Ge", "Ge", "Ge", "Ge", "Ge", "Ge", "Ta", "Ta", "Ta", "Ta", "Ge", "Ge", "Ge", "Ge", "Ge", "Ge", "Ta", "Ta", "Ge", "Ge", "Ge", "Ge", "Ge", "Ge", "Ta", "Ta", "Ta", "Ta", "Ge", "Ge", "Ge", "Ge", "Ge", "Ge"], "cartesian_positions_angstrom": [[0.107, 2.642, -15.912], [-3.735, 5.408, -15.846], [0.38, 5.154, -15.295], [3.704, 5.594, -15.097], [-3.466, 7.901, -15.034], [-0.135, 8.383, -15.023], [-5.684, 6.745, -14.483], [-1.79, 4.012, -14.386], [1.755, 6.898, -13.876], [-1.427, 6.494, -13.849], [2.244, 3.915, -13.73], [-2.12, 9.65, -13.67], [0.124, 2.546, -12.95], [-3.714, 5.71, -12.828], [0.355, 5.398, -12.308], [-5.162, 7.517, -11.742], [-3.83, 9.63, -11.761], [-2.153, 7.808, -11.612], [-2.421, 2.426, -11.538], [-4.124, 4.004, -11.328], [0.062, 5.538, -9.803], [-3.859, 10.882, -9.714], [-5.791, 6.798, -9.61], [-1.978, 6.726, -9.556], [1.984, 6.863, -9.523], [-3.929, 5.396, -9.44], [-5.788, 8.217, -7.716], [-1.942, 8.139, -7.664], [0.017, 4.138, -7.823], [-1.878, 2.758, -7.621], [-3.841, 9.537, -7.754], [-3.86, 4.017, -7.592], [-3.869, 5.458, -5.743], [-1.933, 6.786, -5.757], [-7.692, 5.441, -5.792], [-5.785, 6.829, -5.798], [0.014, 5.449, -5.814], [-1.903, 1.349, -5.755], [-1.927, 8.175, -3.854], [-3.854, 4.088, -3.854], [-5.781, 8.175, -3.854], [-3.854, 9.538, -3.854], [-1.927, 2.725, -3.854], [0.0, 4.088, -3.854], [-3.854, 5.45, -1.927], [-1.927, 6.812, -1.927], [-7.708, 5.45, -1.927], [-5.781, 6.812, -1.927], [0.0, 5.45, -1.927], [-1.927, 1.362, -1.927], [-1.927, 8.175, 0.0], [-3.854, 4.088, 0.0], [-5.781, 8.175, 0.0], [-3.854, 9.538, 0.0], [-1.927, 2.725, 0.0], [0.0, 4.088, 0.0], [-3.854, 5.45, 1.927], [-1.927, 6.812, 1.927], [-7.708, 5.45, 1.927], [-5.781, 6.812, 1.927], [0.0, 5.45, 1.927], [-1.927, 1.362, 1.927], [-1.927, 8.175, 3.854], [-3.854, 4.088, 3.854], [-5.781, 8.175, 3.854], [-3.854, 9.538, 3.854], [-1.927, 2.725, 3.854], [0.0, 4.088, 3.854], [-3.834, 5.458, 5.782], [-1.91, 6.818, 5.769], [-7.726, 5.474, 5.744], [-5.782, 6.801, 5.787], [-0.014, 5.434, 5.772], [-1.956, 1.361, 5.812], [-3.854, 9.496, 7.6], [-0.041, 4.031, 7.688], [-3.821, 4.15, 7.765], [-1.885, 8.242, 7.634], [-5.797, 8.182, 7.699], [-1.962, 2.678, 7.79], [-3.837, 10.843, 9.459], [-0.109, 5.411, 9.551], [-1.879, 6.949, 9.564], [-3.86, 5.606, 9.656], [-5.85, 6.88, 9.668], [1.904, 6.64, 9.713], [-3.035, 9.924, 11.493], [-1.103, 4.325, 11.517], [-1.346, 8.252, 11.48], [-3.317, 4.67, 11.784], [-6.293, 7.411, 11.979], [-1.665, 1.437, 12.055], [-4.137, 8.41, 12.789], [0.044, 5.771, 12.901], [-3.604, 2.815, 13.62], [-0.429, 3.165, 13.667], [-7.444, 5.603, 13.674], [-4.308, 5.963, 13.703], [-2.04, 7.106, 14.157], [1.852, 4.384, 14.215], [-1.726, 9.529, 14.922], [-2.325, 4.65, 14.98], [2.143, 6.841, 15.08], [-6.203, 7.387, 15.095], [-3.947, 8.464, 15.769], [-0.1, 5.735, 15.783], [-7.474, 5.519, 16.485], [-3.654, 2.823, 16.446], [-4.259, 5.922, 16.461], [-0.42, 3.23, 16.485], [1.835, 4.379, 17.147], [-2.026, 7.101, 17.117], [-6.208, 7.308, 17.956], [-2.36, 4.58, 17.944], [-1.691, 1.445, 17.953], [-5.546, 4.165, 17.953], [-3.948, 8.456, 18.689], [-0.099, 5.736, 18.685], [-3.621, 10.946, 19.403], [0.232, 8.218, 19.385], [-0.431, 3.248, 19.405], [-4.285, 5.974, 19.4], [1.826, 4.372, 20.111], [-2.025, 7.1, 20.104], [-1.718, 1.427, 20.823], [-5.575, 4.158, 20.814], [-6.187, 7.314, 20.829], [-2.332, 4.589, 20.807], [-0.099, 5.732, 21.528], [-3.951, 8.465, 21.53], [-0.425, 3.212, 22.285], [-4.291, 5.947, 22.261], [-3.625, 2.801, 22.25], [-7.469, 5.531, 22.297], [1.838, 4.356, 23.078], [-2.041, 7.111, 23.072], [2.177, 6.86, 23.758], [-1.688, 9.626, 23.746], [-2.372, 4.612, 23.701], [-6.205, 7.302, 23.789]]}, "structure_relaxed_in_r2scan": {"lattice_angstrom": [[3.854, 5.45, 0.0], [-7.707, 5.45, 0.0], [-0.231, 3.058, 40.387]], "species": ["Ta", "Ta", "Ge", "Ge", "Ge", "Ge", "Ge", "Ge", "Ta", "Ta", "Ta", "Ta", "Ge", "Ge", "P", "Ga", "P", "Ga", "Ga", "P", "Ga", "Ga", "P", "P", "P", "Ga", "Ga", "Ga", "P", "Ga", "P", "P", "Ga", "P", "Ga", "P", "Ga", "P", "Ga", "P", "Ga", "P", "Ga", "P", "Ga", "P", "Ga", "P", "Ga", "P", "Ga", "P", "Ga", "P", "Ga", "P", "Ga", "P", "Ga", "P", "Ga", "P", "Ga", "P", "Ga", "P", "Ga", "P", "Ga", "P", "Ga", "P", "Ga", "P", "P", "P", "P", "Ga", "Ga", "Ga", "Ga", "Ga", "P", "Ga", "P", "P", "P", "P", "Ga", "P", "Ga", "Ga", "Ge", "Ge", "Ta", "Ta", "Ta", "Ta", "Ge", "Ge", "Ge", "Ge", "Ge", "Ge", "Ta", "Ta", "Ge", "Ge", "Ge", "Ge", "Ge", "Ge", "Ta", "Ta", "Ta", "Ta", "Ge", "Ge", "Ge", "Ge", "Ge", "Ge", "Ta", "Ta", "Ge", "Ge", "Ge", "Ge", "Ge", "Ge", "Ta", "Ta", "Ta", "Ta", "Ge", "Ge", "Ge", "Ge", "Ge", "Ge"], "cartesian_positions_angstrom": [[0.136, 2.669, -15.889], [-3.708, 5.433, -15.865], [0.381, 5.168, -15.288], [3.718, 5.629, -15.065], [-3.45, 7.931, -15.07], [-0.115, 8.389, -15.037], [-5.661, 6.766, -14.479], [-1.804, 4.024, -14.413], [1.726, 6.868, -13.83], [-1.424, 6.535, -13.838], [2.292, 3.926, -13.747], [-2.107, 9.638, -13.655], [0.081, 2.692, -12.908], [-3.674, 5.7, -12.84], [0.282, 5.224, -12.322], [-5.248, 7.497, -11.772], [-3.807, 9.571, -11.745], [-2.091, 7.826, -11.574], [-2.442, 2.486, -11.542], [-4.134, 4.046, -11.294], [0.043, 5.459, -9.833], [-3.875, 10.869, -9.723], [-5.815, 6.803, -9.612], [-1.963, 6.719, -9.553], [1.945, 6.837, -9.556], [-3.938, 5.429, -9.433], [-5.801, 8.22, -7.723], [-1.946, 8.144, -7.68], [-0.001, 4.126, -7.807], [-1.895, 2.735, -7.657], [-3.851, 9.538, -7.75], [-3.865, 4.025, -7.597], [-3.869, 5.459, -5.747], [-1.933, 6.795, -5.761], [-7.7, 5.437, -5.798], [-5.788, 6.829, -5.802], [0.006, 5.446, -5.819], [-1.911, 1.355, -5.763], [-1.927, 8.175, -3.854], [-3.854, 4.088, -3.854], [-5.781, 8.175, -3.854], [-3.854, 9.538, -3.854], [-1.927, 2.725, -3.854], [0.0, 4.088, -3.854], [-3.854, 5.45, -1.927], [-1.927, 6.812, -1.927], [-7.708, 5.45, -1.927], [-5.781, 6.812, -1.927], [0.0, 5.45, -1.927], [-1.927, 1.362, -1.927], [-1.927, 8.175, 0.0], [-3.854, 4.088, 0.0], [-5.781, 8.175, 0.0], [-3.854, 9.538, 0.0], [-1.927, 2.725, 0.0], [0.0, 4.088, 0.0], [-3.854, 5.45, 1.927], [-1.927, 6.812, 1.927], [-7.708, 5.45, 1.927], [-5.781, 6.812, 1.927], [0.0, 5.45, 1.927], [-1.927, 1.362, 1.927], [-1.927, 8.175, 3.854], [-3.854, 4.088, 3.854], [-5.781, 8.175, 3.854], [-3.854, 9.538, 3.854], [-1.927, 2.725, 3.854], [0.0, 4.088, 3.854], [-3.84, 5.449, 5.789], [-1.911, 6.813, 5.763], [-7.723, 5.474, 5.745], [-5.78, 6.806, 5.786], [-0.01, 5.433, 5.777], [-1.951, 1.366, 5.81], [-3.851, 9.489, 7.585], [-0.037, 4.031, 7.679], [-3.829, 4.136, 7.755], [-1.889, 8.222, 7.64], [-5.794, 8.18, 7.709], [-1.958, 2.68, 7.793], [-3.831, 10.841, 9.446], [-0.114, 5.412, 9.555], [-1.902, 6.918, 9.563], [-3.889, 5.566, 9.668], [-5.85, 6.882, 9.664], [1.905, 6.639, 9.697], [-3.072, 9.861, 11.458], [-1.094, 4.329, 11.504], [-1.377, 8.217, 11.483], [-3.328, 4.63, 11.789], [-6.298, 7.418, 11.969], [-1.641, 1.438, 12.037], [-4.172, 8.39, 12.737], [0.08, 5.769, 12.856], [-3.596, 2.839, 13.631], [-0.442, 3.179, 13.673], [-7.393, 5.636, 13.653], [-4.336, 5.971, 13.717], [-2.071, 7.148, 14.182], [1.886, 4.387, 14.199], [-1.72, 9.558, 14.95], [-2.336, 4.667, 14.969], [2.172, 6.848, 15.079], [-6.212, 7.418, 15.102], [-3.938, 8.469, 15.793], [-0.098, 5.753, 15.723], [-7.478, 5.543, 16.486], [-3.651, 2.845, 16.444], [-4.247, 5.928, 16.46], [-0.41, 3.253, 16.486], [1.827, 4.404, 17.162], [-2.018, 7.108, 17.132], [-6.197, 7.336, 17.963], [-2.347, 4.583, 17.957], [-1.696, 1.467, 17.966], [-5.543, 4.17, 17.973], [-3.946, 8.473, 18.727], [-0.099, 5.756, 18.725], [-3.604, 10.965, 19.435], [0.244, 8.232, 19.424], [-0.431, 3.263, 19.441], [-4.29, 5.992, 19.432], [1.832, 4.39, 20.131], [-2.016, 7.115, 20.136], [-1.721, 1.448, 20.845], [-5.57, 4.177, 20.837], [-6.176, 7.329, 20.852], [-2.319, 4.598, 20.84], [-0.093, 5.742, 21.556], [-3.948, 8.482, 21.547], [-0.424, 3.218, 22.316], [-4.291, 5.967, 22.305], [-3.62, 2.811, 22.285], [-7.462, 5.542, 22.317], [1.829, 4.38, 23.102], [-2.029, 7.124, 23.108], [2.196, 6.876, 23.828], [-1.691, 9.637, 23.796], [-2.375, 4.622, 23.782], [-6.216, 7.333, 23.847]]}}], "notes_on_the_results": {"notes": ["the search could add or remove atoms at the chemical potentials given, as if from a reservoir, and the interface energy includes what that gained; had the two crystals been their only source, with pure elements left over, the same cells would give 1.30 J/m², or less if those elements reacted in turn"]}, "run_times": ["structure search with the learned potential PET-MAD (140 atoms): 771 s on 16 vCPUs (AMD EPYC).", "r²SCAN relaxation in our DFT code (140 atoms): 187 s on 16 vCPUs (AMD EPYC).", "r²SCAN single point in our DFT code (140 atoms): 830 s on 16 vCPUs (AMD EPYC)."]}